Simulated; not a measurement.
{"formula": "BaPtAuSn2", "space_group": "P4/nmm", "property": "surface energy and work function", "of": {"face": "(0 0 1)", "terminations": ["Ba, with Sn at 1.21 Å beneath it as cut", "Pt, with 2 Sn at 1.26 Å beneath it as cut"]}, "method": {"name": "r²SCAN on a slab", "program": "dft", "known_error": "In our r²SCAN tests, work functions were 0.2 eV too low on average and up to 0.7 (37 faces of 16 crystals), and five elements' mean surface energies within 21% of measurement; compounds' are untested."}, "notes": ["The surface stress is rough: in our test on one face of a metal, it went from 0.8 to 1.9 N/m with the mesh and the thickness.", "The cut breaks 17.2 Ba–Pt (3.72 Å), 17.2 Ba–Sn (3.65 Å) and 4.3 Pt–Sn (2.69 Å) bonds per nm², for the two new faces together.", "The slab's two sides differ, so its energy and stress are their means, and any pair of numbers is in the order of the terminations.", "The slab is bare and stoichiometric. A learned potential (PET-OMat) chose its cut and starting positions, from which r²SCAN relaxed it, with its middle held. A reconstruction may have been missed, and no other thickness was tried.", "The values leave out spin–orbit coupling."], "structure": {"origin_choice": 2, "cell": {"a": 4.823, "c": 10.806}, "sites": [["Ba", "2c", 0.25, 0.25, 0.2468], ["Pt", "2c", 0.25, 0.25, 0.6168], ["Au", "2a", 0.75, 0.25, 0], ["Sn", "2b", 0.75, 0.25, 0.5], ["Sn", "2c", 0.25, 0.25, 0.8653]], "relaxed_in": "r²SCAN", "starting_structure": "a calculated one from the Open Quantum Materials Database", "slab": {"atoms": 10, "thickness_A": 10.8, "surface_cell": {"a": 4.82, "b": 4.82, "gamma": 90.0}}}, "values": {"mean_surface_energy_J_per_m2": 0.99, "work_function_eV": [1.8, 4.85], "mean_tensile_surface_stress_averaged_over_directions_N_per_m": -0.4, "outer_atoms_move_out_from_slab_middle_A": [{"Ba": -0.2}, {"Pt": -0.23}]}, "ground_state": {"method": "r²SCAN", "program": "dft", "energy_above_hull_meV_per_atom": 0, "magnetic_order": "none"}, "notes_on_the_results": {"notes": ["Another cut of this face gives 0.92 J/m², as the mean of its two sides.", "Another cut of this face gives 0.88 J/m²."]}, "run_times": {"this_property": ["The learned potential PET-OMat, first guess at the structure, which DFT may not use (10 atoms): 7 s on 4 vCPUs (Intel Xeon).", "The learned potential PET-OMat, screening and relaxations of candidate slabs, 4 runs (at most 112 atoms): from 31 s (1 face) to 6.1 min (13 faces) on 16 vCPUs, summing to 8.3 min.", "r²SCAN relaxation in a fixed cell, 6 runs (cell with vacuum): from 16 s (10 atoms, 64 k-points, 4 steps) to 2.6 min (30 atoms, 32 k-points, 9 steps) on 16 vCPUs (Intel Xeon), summing to 8.7 min.", "r²SCAN single point, 9 runs: from 27 s (10 atoms, 864 k-points) to 2.4 min (30 atoms, 60 k-points, cell with vacuum) on 16 vCPUs (Intel Xeon), summing to 9.3 min.", "r²SCAN single point (10 atoms, 144 k-points, cell with vacuum): 58 s on 4 vCPUs (Intel Xeon).", "Together these used 7.1 vCPU-hours.", "These runs were for 6 cuts of its faces together."]}}